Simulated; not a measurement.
{"step": "H in the O vacancy → the vacancy + H on a nearby anion, in a cell of charge +1", "site": "a vacancy of O", "place": "1.0 Å into the amorphous Al₂O₃ from interface 1, the upper As-terminated (001) face of In₀.₅Ga₀.₅As under Al₂O₃", "stack": "Al₂O₃ on As-terminated In₀.₅Ga₀.₅As(001)", "series": ["the reactions of one O vacancy (at O246, a vacancy of O) in a stack of Al₂O₃ on As-terminated In₀.₅Ga₀.₅As(001), by the reagent", "the step H in the O vacancy → the vacancy + H on a nearby anion, in a cell of charge +1, at the O vacancy of amorphous Al₂O₃ in a stack of Al₂O₃ on As-terminated In₀.₅Ga₀.₅As(001), by its depth at interface 1, the upper As-terminated (001) face of In₀.₅Ga₀.₅As under Al₂O₃"], "model": "The clean cell has 247 atoms and is 11.8 × 11.7 Å in the plane. It repeats 20 Å of In₀.₅Ga₀.₅As and 12 Å of amorphous Al₂O₃, with no vacuum. The cell is a periodic stack of 20 Å of In₀.₅Ga₀.₅As(001), at its own r²SCAN lattice in the plane, and 12 Å of amorphous Al₂O₃, of about 3.2 g/cm³. The alloy is ordered, with In and Ga in alternate planes that are normal to the interface. The channel's two faces have 13 As–Al and 4 As–H bonds, and 4 As–As between their own atoms. The film has just enough oxygen to close every shell. The learned potentials NEP89 and PET-MAD melted the film and cooled it over about 110 ps, with restraints that kept the faces' chosen bonds, the layers and a small dipole, and kept it from crystallising. It was chosen from several such quenches for a clean gap and a weak field in the channel, in r²SCAN. r²SCAN made and undid 12 defects in it, to let it settle, and relaxed its atoms and its period. A real interface has many local structures, and this is only one model. Its faces' As was allowed to bond to the film's metal but not to O, which sets a large dipole. Seven As atoms there are threefold. In HSE06 the film's bands, and probably its defects' levels with them, lie 1.7 eV lower against the channel than on a cation-terminated (001) face, and the barrier for electrons is 1.1 eV in place of 2.8. Measured barriers are nearer the latter.", "method": "Plane-wave PAW DFT in our DFT code, with waves that fade out about a cutoff of 510 eV and end at 561, the one k-point (¼, ¼, ¼) and 0.01 eV of Gaussian smearing. A model of springs sketched routes for this step, with its possible partners and the sides from which they meet. A learned potential followed those, and proposed 4 routes. The meta-GGA r²SCAN took a single point at each one's top, and relaxed the ends of each, with all atoms free in a fixed lattice. It ran a climbing-image nudged elastic band of five inner images on 1 of them. The screened hybrid HSE06 then relaxed that route's ends and band again. The values in the double range-separated hybrid HISS are single points on HSE06's structures. A charge's periodic images are removed by this study's own solution of Komsa and Pasquarello's model for layered dielectrics. A band edge is the bulk's in the same functional, lined up by the potential in its layer. Every functional's start, top and end were solved with a search for lower electronic states. This is one step at one site of one model, and another mechanism can be lower. The energies have no vibrations, tunnelling or temperature.", "known_errors": "Against 10 measured activation energies of H₂'s reaction with dangling bonds and of the H's loss, with zero-point terms, HSE06 was 0.35 eV off on average (16% of their size). That missed our marks, but beat predicting no change between like cases. The others' mean misses were: HISS 0.36 eV (17%), r²SCAN 0.39 eV (18%). At the Si and Ge of a channel, its barriers counted from H₂ in the gas were on average 0.33 eV too low (21%), and its energies to free an H atom 0.48 eV too high (18%). Some of the measured barriers count from H₂ dissolved in the oxide, which could move that first error by 0.1 eV (6%) either way. Those are all in Si, SiGe, SiC or SiO₂, and no other material's, passivant's or step's energy was checked. In 162 cases drawn at random, a wider search from another seed found a top over 0.1 eV lower in r²SCAN for 11, by up to 1.05 eV (65% of its barrier). In 124 cases, VASP's r²SCAN barrier on the same structures differed by 0.01 eV on average (0.9%).", "notes": ["In HSE06 the path passes a well of at least 0.53 eV, so it is more than one step, and only one of its tops was climbed.", "In r²SCAN the path passes a well of at least 0.47 eV, so it is more than one step, and only one of its tops was climbed."], "conventions": "The reaction energy is the end's less the start's. Each is this route's own local minimum, with the reactants or the products side by side, and their lowest form can lie well under it. Atoms keep their numbers in the clean stack, but for added ones and the site's own H, which follow those, and z runs across the layers. Each near atom is given in one periodic image, so a bond may cross the cell's edge. An IAO charge is an atom's charge in our DFT code's intrinsic atomic orbitals. This thin cell's gap is wider than the bulk's, so it can hold a carrier on atoms that it would leave in a thick layer.", "bonds_in_HSE06": {"broken": ["Al114–H248", "O128–Al135", "Al180–H248"], "formed": ["As97–Al135", "Al114–Al180", "O128–H248"]}, "barrier_eV": {"HSE06": 2.02, "HISS": 2.22, "r²SCAN": 2.1}, "reverse_barrier_eV": {"HSE06": 0.54, "HISS": 0.58, "r²SCAN": 0.43}, "reaction_energy_eV": {"HSE06": 1.47, "HISS": 1.64, "r²SCAN": 1.68}, "agreement_of_the_functionals": {"spread_of_the_barrier": "0.20 eV, or 10% of HSE06's barrier", "all_give_the_reaction_energy_one_sign": true}, "paths": {"HSE06": {"distance_along_it_angstrom": [0.0, 1.97, 3.11, 5.48, 6.84, 8.88, 9.74], "uncorrected_energy_eV": [0.0, 1.64, 1.47, 1.11, 1.22, 2.08, 1.52], "lengths_angstrom": {"As97–Al135": [3.94, 3.83, 3.92, 3.86, 3.31, 2.53, 2.5], "Al114–Al180": [3.33, 3.16, 2.87, 2.86, 2.9, 2.83, 2.77], "Al114–H248": [1.85, 2.9, 3.32, 5.17, 5.44, 4.54, 4.45], "O128–Al135": [1.85, 1.83, 1.83, 1.82, 1.89, 2.91, 3.01], "O128–H248": [3.11, 2.62, 2.77, 2.93, 2.83, 1.48, 1.0], "Al180–H248": [1.73, 1.81, 2.56, 3.67, 3.72, 2.58, 2.3]}}, "r²SCAN": {"distance_along_it_angstrom": [0.0, 2.15, 3.02, 5.25, 6.64, 8.79, 9.57], "uncorrected_energy_eV": [0.0, 1.71, 1.53, 1.25, 1.23, 2.17, 1.72], "lengths_angstrom": {"As97–Al135": [3.94, 3.84, 3.9, 3.83, 3.43, 2.53, 2.51], "Al114–Al180": [3.33, 3.06, 2.89, 2.87, 2.91, 2.84, 2.78], "Al114–H248": [1.84, 3.01, 3.35, 5.05, 5.48, 4.54, 4.45], "O128–Al135": [1.85, 1.83, 1.83, 1.83, 1.86, 2.91, 3.0], "O128–H248": [3.12, 2.59, 2.78, 2.78, 2.9, 1.48, 1.01], "Al180–H248": [1.73, 1.93, 2.56, 3.53, 3.77, 2.57, 2.31]}}}, "hydrogen's_vibrations_in_r²SCAN": {"moving_atoms_with_all_others_held": ["H248"], "harmonic_modes_per_cm": {"start": [801, 984, 1427], "top": ["585i", 825, 1067], "end": [623, 1164, 2784]}, "zero_point_energy_to_add_eV": {"barrier": {"H": -0.082, "D": -0.058}, "reverse_barrier": {"H": -0.166, "D": -0.117}, "reaction_energy": {"H": 0.084, "D": 0.06}}}, "rates": {"about": "Estimates as (kT/h) exp(−barrier/kT), with any zero-point term above, and with no entropy or tunnelling. They are for atoms that already lie as at that end, so the supply of a reactant isn't in them. A barrier under 0.15 eV has none, nor has a path with no top between its ends, or an end that is held or that lies over a dip. The isotope ratio is from the harmonic partition functions of the modes above. An error of 0.1 eV is a factor of 18 at 125 °C, and of 6 at 400 °C.", "forward at 125 °C": {"log10_per_second": {"HSE06": -11.6, "HISS": -14.1, "r²SCAN": -12.6}, "spread_in_decades": 2.5, "rate_over_that_with_D_for_every_moving_H": 2.1}, "forward at 400 °C": {"log10_per_second": {"HSE06": -1.4, "HISS": -2.9, "r²SCAN": -2.0}, "spread_in_decades": 1.5, "rate_over_that_with_D_for_every_moving_H": 1.7}, "reverse at 125 °C": {"log10_per_second": {"HSE06": 8.2, "HISS": 7.7, "r²SCAN": 9.6}, "spread_in_decades": 1.9, "rate_over_that_with_D_for_every_moving_H": 4.3}, "reverse at 400 °C": {"log10_per_second": {"HSE06": 10.3, "HISS": 10.0, "r²SCAN": 11.2}, "spread_in_decades": 1.2, "rate_over_that_with_D_for_every_moving_H": 2.4}}, "electrons_in_HSE06": {"gap of In₀.₅Ga₀.₅As, eV": 0.52, "start": {"iao_charges": {"H248": -0.23, "Al180": 1.27, "Al114": 0.98, "Al171": 1.04, "O128": -0.89}}, "top": {"iao_charges": {"H248": 0.16, "Al180": 0.99, "Al114": 0.71, "Al171": 0.98, "O128": -0.89}}, "end": {"iao_charges": {"H248": 0.34, "Al180": 0.96, "Al114": 0.74, "Al171": 0.98, "O128": -0.77}}}, "ends_in_HSE06": {"start": [{"atom": "H248", "bonds_angstrom": {"Al180": 1.733, "Al114": 1.854}, "bond_angles_degrees": [136.7]}, {"atom": "Al180", "bonds_angstrom": {"H248": 1.733, "O128": 1.761, "O151": 1.779, "O154": 1.789}, "bond_angles_degrees": [96.0, 97.8, 102.4, 111.4, 118.8, 126.1]}, {"atom": "Al114", "bonds_angstrom": {"O132": 1.775, "O191": 1.819, "H248": 1.854, "As102": 2.465}, "bond_angles_degrees": [93.5, 93.5, 98.6, 114.4, 115.3, 133.2]}, {"atom": "Al171", "bonds_angstrom": {"O145": 1.734, "O151": 1.851, "O191": 1.875, "As103": 2.389}, "bond_angles_degrees": [104.1, 104.4, 104.5, 112.6, 113.0, 116.6]}, {"atom": "O128", "bonds_angstrom": {"Al180": 1.761, "Al135": 1.849, "Al200": 1.886}, "bond_angles_degrees": [89.4, 131.9, 138.4]}], "end": [{"atom": "H248", "bonds_angstrom": {"O128": 0.995}}, {"atom": "Al180", "bonds_angstrom": {"O151": 1.799, "O154": 1.821, "O128": 1.839, "Al114": 2.769}, "bond_angles_degrees": [89.4, 99.2, 101.6, 102.6, 110.3, 147.2]}, {"atom": "Al114", "bonds_angstrom": {"O132": 1.807, "O191": 1.87, "As102": 2.585, "Al180": 2.769}, "bond_angles_degrees": [85.2, 93.5, 98.7, 108.0, 120.3, 139.9]}, {"atom": "Al171", "bonds_angstrom": {"O145": 1.747, "O151": 1.844, "O191": 1.874, "As103": 2.416}, "bond_angles_degrees": [98.8, 100.0, 104.5, 112.1, 117.7, 119.4]}, {"atom": "O128", "bonds_angstrom": {"H248": 0.995, "Al180": 1.839, "Al200": 1.928}, "bond_angles_degrees": [104.5, 110.4, 141.6]}]}, "near_atoms_in_HSE06_angstrom": {"start": {"H248": [2.8, 0.93, 0.73], "O128": [-0.22, 0.56, 1.43], "As98": [0.5, -1.25, -1.27], "Al135": [-1.07, -0.67, 0.35], "Al180": [1.43, 1.09, 1.78], "O153": [-2.64, 0.08, 0.66], "Al200": [-1.9, 1.24, 1.95], "O214": [-1.31, -2.11, 1.56], "Al179": [0.48, -2.57, 1.61], "O148": [2.1, -1.76, 1.61], "O151": [1.52, 2.86, 1.94], "O170": [-1.35, 2.91, 2.31], "O215": [-2.02, 0.16, 3.4], "O172": [0.39, -1.92, 3.37], "O154": [2.21, 0.53, 3.29], "Al213": [2.15, -1.28, 3.38], "Al184": [-1.31, -1.41, 3.66], "As97": [-1.93, -4.17, -1.25], "As103": [2.52, 3.16, -1.52], "Al171": [2.88, 3.43, 0.82], "Al114": [4.64, 1.08, 0.89], "Al119": [0.16, 3.7, 2.9], "O132": [4.67, 0.36, 2.51], "O191": [4.57, 2.83, 1.37], "Al157": [3.89, 1.3, 3.85]}, "top, those over 0.1 Å from the start": {"H248": [0.0, 0.0, 0.0], "O128": [-0.05, 0.55, 1.38], "As98": [0.57, -1.0, -1.23], "Al135": [-1.58, -1.42, -0.11], "Al180": [1.61, 1.07, 1.71], "O153": [-2.65, -0.18, 0.58], "Al200": [-1.74, 1.04, 1.83], "O214": [-1.34, -2.33, 1.52], "Al179": [0.43, -2.67, 1.67], "O148": [2.03, -1.84, 1.63], "O170": [-1.32, 2.78, 2.26], "O215": [-1.98, 0.04, 3.34], "O172": [0.35, -2.03, 3.4], "Al184": [-1.31, -1.49, 3.75], "As97": [-2.13, -3.58, -1.33], "As103": [2.59, 3.31, -1.52], "Al171": [2.92, 3.31, 0.88], "Al114": [4.33, 1.02, 0.91], "Al119": [0.15, 3.6, 2.9]}, "end, those over 0.1 Å from the start": {"H248": [0.02, 0.24, 0.45], "O128": [-0.01, 0.65, 1.36], "As98": [0.51, -1.1, -1.22], "Al135": [-1.64, -1.38, -0.15], "Al180": [1.72, 1.13, 1.72], "O153": [-2.66, -0.12, 0.6], "Al200": [-1.83, 1.09, 1.83], "O214": [-1.36, -2.28, 1.55], "O170": [-1.32, 2.79, 2.27], "O215": [-1.96, 0.06, 3.31], "As97": [-2.26, -3.5, -1.32], "As103": [2.57, 3.26, -1.52], "Al171": [2.93, 3.36, 0.87], "Al114": [4.37, 1.05, 0.91], "O191": [4.67, 2.85, 1.35]}}, "run_times": ["r²SCAN relaxation in our DFT code (247 atoms): 162 s on 16 vCPUs (AMD EPYC).", "r²SCAN single point with a search for lower states in our DFT code, 4 runs (247 atoms): 103 to 164 s each on 32 vCPUs (AMD EPYC).", "sketches of the reaction's routes from a model of springs, 2 runs: 3 s each on 2 vCPUs (AMD EPYC).", "searches for saddles and their ends with a learned potential, and not DFT, 2 runs (247 atoms): 57 to 66 s each on one shared H100.", "r²SCAN single point in our DFT code, 15 runs (247 atoms): 55 to 88 s each on 16 vCPUs (AMD EPYC).", "r²SCAN relaxation of a reaction's end in our DFT code, 28 runs (247 atoms): 128 to 265 s each on 16 vCPUs (AMD EPYC).", "r²SCAN elastic band in our DFT code, 3 runs (247 atoms): 538 to 782 s each on 32 vCPUs (AMD EPYC).", "HSE06 relaxation in our DFT code (247 atoms): 280 s on 32 vCPUs (AMD EPYC).", "HSE06 single point with a search for lower states in our DFT code, 4 runs (247 atoms): 48 to 54 s each on one H200.", "HSE06 relaxation of a reaction's end in our DFT code, 2 runs (247 atoms): 195 to 215 s each on 32 vCPUs (AMD EPYC).", "HSE06 elastic band in our DFT code (247 atoms): 3,707 s on 60 vCPUs (Intel Xeon).", "HISS single point with a search for lower states in our DFT code, 2 runs (247 atoms): 75 to 82 s each on one H100.", "HISS single point with a search for lower states in our DFT code, 2 runs (247 atoms): 67 to 81 s each on one H200.", "r²SCAN displacements of hydrogen in our DFT code, 3 runs (247 atoms): 207 to 226 s each on 16 vCPUs (AMD EPYC).", "search of the reaction's routes with the learned potential PET-MAD (247 atoms): 873 s on 16 vCPUs (AMD EPYC)."]}